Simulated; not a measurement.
{"material": "amorphous Si₂₂Se₇₈", "nominal_atomic_percent": {"Se": 78.0, "Si": 22.0}, "how_its_cells_were_made": "A learned potential (a NEP) cooled 6 melts of about 100 atoms (starting temperature 1200 K) at 0.7 K/ps, under 0.3 GPa, and another, PET-MAD, annealed them. VASP, in r²SCAN+rVV10 without spin, then relaxed each glass's atoms and volume at 0 K. The melts were cooled under a load, which was chosen to bring six trial glasses near their measured densities. So fast a quench leaves more disorder than a real glass has, and the composition may really crystallise or unmix.", "cell": "Number 6 of 6. One cell's values scatter about the glass's.", "atoms_in_the_cell": {"Se": 78, "Si": 22}, "structure": {"method": "A learned potential's quench, last relaxed in r²SCAN+rVV10 by our DFT code.", "cubic_cell_side_angstrom": 14.733, "positions_angstrom": {"Se": [[8.17, 2.66, 13.48], [1.74, 1.43, 0.42], [6.7, 4.91, 11.26], [9.86, 0.49, 1.72], [7.26, 13.61, 7.03], [14.21, 5.7, 5.75], [5.9, 0.39, 5.85], [7.84, 9.71, 14.36], [0.33, 9.38, 6.93], [8.06, 10.31, 5.16], [13.71, 2.53, 7.64], [10.86, 6.75, 12.6], [11.52, 10.62, 13.34], [12.74, 0.43, 10.29], [2.48, 13.67, 5.7], [10.54, 0.52, 6.96], [12.25, 9.97, 1.61], [11.86, 3.14, 4.24], [8.44, 0.6, 14.6], [13.74, 13.34, 0.54], [2.89, 6.99, 6.68], [13.47, 13.63, 6.84], [9.56, 6.61, 4.61], [9.1, 2.01, 8.14], [14.59, 11.4, 3.73], [8.53, 9.75, 2.9], [9.98, 3.03, 11.99], [8.07, 11.92, 13.72], [5.48, 14.46, 13.14], [14.52, 0.37, 3.55], [12.13, 11.29, 11.13], [13.01, 7.61, 12.87], [13.18, 2.64, 0.7], [10.66, 5.06, 9.01], [4.02, 6.5, 12.81], [7.42, 6.62, 1.29], [3.31, 4.6, 9.46], [11.76, 9.21, 5.29], [8.38, 4.59, 5.01], [3.9, 10.59, 7.24], [8.58, 6.18, 8.47], [10.21, 11.65, 7.78], [6.99, 10.11, 9.4], [8.59, 1.3, 3.54], [2.38, 8.77, 10.05], [5.1, 4.1, 2.86], [6.06, 8.89, 11.24], [1.73, 0.98, 4.67], [4.26, 10.98, 13.96], [9.92, 4.18, 1.5], [2.54, 13.03, 1.89], [0.71, 7.09, 10.21], [5.81, 1.3, 9.63], [7.05, 4.55, 8.91], [10.39, 12.5, 14.05], [0.92, 7.9, 3.49], [12.9, 6.15, 2.1], [14.39, 10.58, 11.04], [10.97, 12.46, 4.16], [3.88, 0.18, 7.06], [3.61, 7.15, 1.46], [3.69, 2.78, 12.39], [11.8, 8.61, 9.43], [11.48, 4.45, 13.03], [5.86, 9.24, 7.61], [0.87, 10.09, 0.23], [4.64, 3.65, 0.58], [1.09, 5.02, 14.3], [0.02, 3.63, 11.18], [5.89, 7.44, 4.36], [1.78, 1.0, 9.71], [8.03, 8.4, 12.38], [4.53, 12.54, 10.38], [12.03, 6.65, 8.08], [12.56, 11.8, 8.02], [1.8, 13.24, 12.89], [1.14, 3.96, 3.15], [8.26, 13.72, 10.56]], "Si": [[0.75, 14.45, 1.59], [6.04, 14.18, 10.96], [0.6, 3.31, 1.02], [4.45, 4.72, 11.44], [10.23, 10.89, 5.63], [0.88, 7.51, 5.73], [7.7, 0.33, 8.76], [14.39, 1.91, 9.73], [2.18, 3.02, 10.69], [12.08, 4.03, 2.15], [2.41, 8.94, 7.76], [14.64, 5.86, 3.5], [5.48, 6.3, 2.44], [13.65, 8.43, 10.77], [4.01, 12.78, 12.57], [14.12, 11.26, 1.49], [12.53, 0.62, 8.02], [7.93, 7.58, 3.31], [3.3, 5.45, 14.72], [2.27, 11.86, 14.66], [9.66, 3.33, 3.6], [12.41, 10.74, 3.74]]}}, "density": {"method": "The volume that VASP's r²SCAN+rVV10 gave after the learned potential's quench.", "known_error": "It was about 4% under the measured density in 32 chalcogenide glasses and films.", "g_per_cm3": 3.52}, "thermal_conductivity": {"method": "Calculated by the harmonic theory of Allen and Feldman, in r²SCAN+rVV10 without spin, by our plane-wave PAW DFT code. That relaxed the cell's atoms again at its volume, to 0.003 eV/Å, and found its force constants by perturbation theory, at 300 eV and Γ. They were interpolated to 4×4×4 wavevectors, with the long-ranged forces of the Born charges. A mode's diffusivity sums its couplings to the others by the heat flux, and we gave that sum's delta function a Gaussian's standard deviation of 0.42 meV, which is four spacings of the lower half of the modes. The modes have Bose–Einstein statistics, and the structure is frozen at every temperature. Anharmonicity, the long free paths of sound waves, any electrons' heat and a film's interfaces are left out.", "known_error": "It usually reads low, and it failed its check on changes. For about 35 chalcogenide glasses and films at room temperature, it gave a median of about 0.75 of the measured value, and 0.6 to 1.15 for eight in ten. Most bulk selenides read about 0.7, as did Ge₂Sb₂Te₅, the best-measured film, while one laboratory's films and two Te-rich glasses mostly read high. It followed the changes among bulk Ge–Ga–Se glasses, but among like tellurides it did worse than assuming none. Other temperatures are unchecked, and many such glasses soften or crystallise below 600 K.", "at_300_k_w_per_m_k": 0.134, "along_x_y_and_z_at_300_k_w_per_m_k": [0.174, 0.102, 0.127], "by_temperature_w_per_m_k": {"100 K": 0.115, "150 K": 0.124, "200 K": 0.129, "250 K": 0.132, "300 K": 0.134, "400 K": 0.137, "500 K": 0.138, "600 K": 0.139}}, "dielectric_response": {"method": "Perturbation theory in r²SCAN+rVV10 by our DFT code, on one shifted k-point, with the ions' part from the harmonic modes at Γ. One soft mode can dominate that part in a cell.", "known_error": "These weren't checked against measurements, and defect levels in a quenched cell's gap can inflate them. In 99 chalcogenide cells the electronic constant was a median 6% above that of a method in VASP, and the static one 9%.", "electronic_dielectric_constant": 5.02, "static_dielectric_constant": 6.07, "mean_born_charges_e": {"Se": -0.62, "Si": 2.19}}, "run_times": ["r²SCAN+rVV10 relaxation, perturbation theory with a field and Allen–Feldman sums in our DFT code (100 atoms): 1,071 s on 16 vCPUs (AMD EPYC)."]}